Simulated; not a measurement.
{"formula": "Ag2BeGeO4", "space_group": "I-4", "property": "phonon spectrum", "method": {"name": "harmonic phonons by finite displacements in r²SCAN", "program": "The DFT code for the forces and phonopy 4.13 for the interpolation, with our own scripts for the force constants and sums", "known_error": "In our tests of r²SCAN on insulators without moments, the highest optical frequency at Γ, without any longitudinal shift, was typically 1.3% from the measured one (91 crystals) and the entropy at 298 K 1.2% (62), with nine in ten within about 6 and 4%, but one soft polar mode was 30% too low."}, "notes": ["The force constants are from frozen waves at 4 distinct wavevectors, on a superlattice that is at least 9 Å across.", "The LO–TO splitting is from Born charges and ε∞ found by perturbation theory with r²SCAN.", "The optical frequencies at Γ are without the shift of the longitudinal modes.", "On a superlattice under 10 Å across the displacements may be off by 5% or more, since it has few of the long waves on which they rest.", "The sums over the modes are given whether or not the crystal survives to each temperature, and leave out anharmonicity and thermal expansion.", "An instability between the calculated wavevectors could be missed, as could a weak one to a uniform strain.", "The Debye temperature is that of a Debye spectrum with the same mean frequency, and can lie far from the usual one, which rests on the sound waves.", "The dispersion's lines are in the reciprocal axes of the conventional cell, and run from Γ up to the wave that doubles the primitive cell. A point with * is interpolated, which is least sure for the lowest branches, and can make a real mode imaginary. At ζ = 0 the longitudinal modes have their shift for that direction. On a superlattice under 10 Å across, a low mode with * can be off by half or more, as one was in our test of HfVGe.", "Wavevectors q are in the reciprocal axes of the conventional cell.", "The remaining notes are on the crystal's structure and ground state.", "r²SCAN puts Cu's and Ag's filled d levels too high, so such a compound's gap is typically 0.8 to 1.5 eV too narrow, and can close."], "structure": {"cell": {"a": 4.955, "c": 7.67}, "sites": [["Ag", "2a", 0, 0, 0], ["Ag", "2c", 0, 0.5, 0.25], ["Be", "2b", 0, 0, 0.5], ["Ge", "2d", 0, 0.5, 0.75], ["O", "8g", 0.134, 0.2408, 0.6194]], "relaxed_in": "r²SCAN", "starting_structure": "a calculated one from the Alexandria database"}, "values": {"has_imaginary_modes": false, "highest_frequency_cm-1": 849, "optical_frequencies_at_gamma_cm-1": [65, 65, 68, 87, 145, 145, 238, 238, 324, 340, 382, 382, 424, 433, 609, 642, 642, 753, 763, 763, 809], "highest_longitudinal_frequency_at_gamma_cm-1": 849, "frequencies_at_zone_boundary_cm-1": {"q = (1/2, 0, 1/2)": [44, 54, 71, 75, 85, 95, 126, 134, 208, 233, 259, 270, 341, 366, 380, 431, 435, 614, 637, 678, 754, 764, 810, 842], "q = (0, 0, 1)": [49, 49, 60, 72, 84, 84, 160, 160, 206, 252, 252, 314, 357, 357, 360, 375, 467, 607, 662, 662, 762, 762, 817, 845], "q = (1/2, 1/2, 0)": [52, 54, 63, 71, 75, 78, 165, 170, 205, 243, 261, 281, 285, 340, 390, 429, 463, 616, 638, 667, 755, 757, 811, 844]}, "dispersion_cm-1": {"(ζ, 0, 0)": {"ζ = 0": [0, 0, 0, 65, 65, 68, 87, 145, 160, 238, 245, 324, 340, 382, 423, 424, 433, 609, 642, 670, 753, 763, 809, 849], "ζ = 1/4*": [33, 37, 60, 66, 76, 85, 112, 143, 159, 232, 241, 307, 334, 379, 410, 427, 437, 611, 636, 676, 753, 764, 813, 843], "ζ = 1/2*": [48, 60, 67, 76, 91, 97, 132, 158, 184, 232, 243, 270, 342, 367, 391, 429, 436, 601, 640, 686, 756, 764, 814, 836], "ζ = 3/4*": [55, 64, 65, 69, 84, 89, 143, 179, 194, 241, 247, 291, 349, 360, 371, 402, 454, 597, 656, 680, 761, 763, 814, 838], "ζ = 1": [49, 49, 60, 72, 84, 84, 160, 160, 206, 252, 252, 314, 357, 357, 360, 375, 467, 607, 662, 662, 762, 762, 817, 845]}, "(ζ, ζ, 0)": {"ζ = 0": [0, 0, 0, 65, 65, 68, 87, 145, 160, 238, 245, 324, 340, 382, 423, 424, 433, 609, 642, 670, 753, 763, 809, 849], "ζ = 1/8*": [26, 28, 56, 63, 66, 77, 103, 149, 156, 235, 242, 320, 330, 378, 412, 427, 442, 611, 640, 670, 753, 762, 811, 847], "ζ = 1/4*": [46, 49, 56, 65, 89, 94, 133, 156, 159, 234, 243, 306, 309, 367, 400, 430, 453, 615, 634, 669, 754, 761, 814, 844], "ζ = 3/8*": [52, 55, 63, 68, 80, 86, 158, 164, 187, 247, 250, 282, 295, 350, 393, 430, 461, 617, 634, 668, 754, 758, 813, 843], "ζ = 1/2": [52, 54, 63, 71, 75, 78, 165, 170, 205, 243, 261, 281, 285, 340, 390, 429, 463, 616, 638, 667, 755, 757, 811, 844]}, "(0, 0, ζ)": {"ζ = 0": [0, 0, 0, 65, 65, 69, 107, 145, 145, 238, 238, 340, 382, 382, 389, 424, 434, 620, 642, 642, 763, 763, 809, 838], "ζ = 1/4*": [22, 22, 48, 68, 68, 68, 116, 149, 149, 238, 238, 337, 379, 379, 383, 414, 444, 617, 645, 645, 763, 763, 811, 839], "ζ = 1/2*": [39, 39, 63, 71, 74, 74, 151, 156, 156, 240, 240, 329, 371, 371, 372, 398, 456, 613, 652, 652, 762, 762, 814, 841], "ζ = 3/4*": [47, 47, 61, 72, 80, 80, 160, 160, 189, 247, 247, 319, 361, 361, 363, 382, 465, 609, 659, 659, 762, 762, 816, 844], "ζ = 1": [49, 49, 60, 72, 84, 84, 160, 160, 206, 252, 252, 314, 357, 357, 360, 375, 467, 607, 662, 662, 762, 762, 817, 845]}}, "density_of_states": {"bin_width_cm-1": 50, "percent_of_modes": [3, 22, 4, 8, 7, 5, 5, 7, 7, 1, 0, 1, 7, 5, 0, 8, 8]}, "mean_frequency_cm-1": 363, "mean_frequency_by_element_cm-1": {"Ag": 81, "Be": 621, "Ge": 290, "O": 458}, "debye_temperature_of_the_mean_frequency_K": 696, "widest_gap_cm-1": 125, "branch_groups": [{"branches": 9, "range_cm-1": [0, 208], "kinetic_energy_percent": {"Ag": 65, "Ge": 19, "O": 15}}, {"branches": 8, "range_cm-1": [223, 467], "kinetic_energy_percent": {"O": 84}}, {"branches": 3, "range_cm-1": [592, 688], "kinetic_energy_percent": {"Be": 64, "O": 28}}, {"branches": 2, "range_cm-1": [753, 765], "kinetic_energy_percent": {"O": 75, "Be": 17}}, {"branches": 1, "range_cm-1": [809, 817], "kinetic_energy_percent": {"O": 89}}, {"branches": 1, "range_cm-1": [835, 849], "kinetic_energy_percent": {"O": 72, "Be": 27}}], "zero_point_energy_meV_per_atom": 67.5, "vibrational_free_energy_meV_per_atom": {"50 K": 67, "100 K": 64, "200 K": 50, "298 K": 30, "600 K": -70, "1000 K": -256}, "vibrational_entropy_J_per_K_mol_atoms": {"50 K": 3.4, "100 K": 8.5, "200 K": 17.0, "298 K": 23.8, "600 K": 38.5, "1000 K": 50.5}, "isochoric_heat_capacity_J_per_K_mol_atoms": {"50 K": 5.4, "100 K": 9.6, "200 K": 15.2, "298 K": 18.7, "600 K": 22.8, "1000 K": 24.1}, "isochoric_specific_heat_at_298_K_J_per_g_K": 0.413, "mean_on_site_force_constant_N_per_m": {"Ag": 56, "Be": 218, "Ge": 556, "O": 249}, "rms_displacement_along_one_axis_at_298_K_Å": {"Ag": 0.126, "Be": 0.087, "Ge": 0.076, "O": 0.097}, "rms_displacement_along_one_axis_at_0_K_Å": {"Ag": 0.048, "Be": 0.06, "Ge": 0.036, "O": 0.058}, "rms_displacement_by_axis_at_298_K_Å": {"Ag": {"c": 0.148, "perpendicular to c": 0.113}, "Be": {"c": 0.09, "perpendicular to c": 0.085}, "Ge": {"c": 0.08, "perpendicular to c": 0.074}, "O": {"c": 0.106, "perpendicular to c": 0.093}}}, "ground_state": {"method": "r²SCAN", "program": "dft", "energy_above_hull_meV_per_atom": 19, "magnetic_order": "none"}, "notes_on_the_results": {"notes": ["The zone's boundary is listed only where a wave doubles the cell. The softest mode there has 74% of its kinetic energy on Ag, 13% on O and 12% on Ge."]}, "run_times": {"this_property": ["r²SCAN single point, 15 runs (8 atoms, 256 k-points): 11 to 23 s each on 4 vCPUs (AMD EPYC), summing to 4.9 min.", "r²SCAN single point, 44 runs (16 atoms, 128 k-points): 8 to 18 s each on 16 vCPUs (AMD EPYC), summing to 8.8 min.", "r²SCAN DFPT permittivity and Born charges with their ground state (8 atoms, 245 k-points, further k-points of its own for the field's response): 33 s on 4 vCPUs (AMD EPYC 9R45).", "phonopy, phonon spectrum and thermal properties from given force constants (8 atoms): 4 s on 4 vCPUs (Intel Xeon).", "phonopy, phonon density of states from given force constants (8 atoms): 3 s on 4 vCPUs (Intel Xeon).", "phonopy, phonon dispersion from given force constants (8 atoms): 1 s on 4 vCPUs (Intel Xeon).", "Together these used 2.7 vCPU-hours."]}}